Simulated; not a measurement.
{"formula": "Al2Mo3O12", "space_group": "Pbcn", "property": "relaxed structure and ground state", "method": {"name": "B3LYP", "program": "dft", "in_general": "The crystal is relaxed with density functional theory in a plane-wave PAW code, using B3LYP, a hybrid functional that was fitted to molecules, with a fifth of exact exchange, with spin. DFT starts from a learned potential's guess (PET-MAD or PET-OMat) where that lies near the starting structure, and from the starting structure too where the guess goes far. A few collinear magnetic orders are tried wherever a moment survives, and the relaxation keeps the starting symmetry unless such an order lowers it. All this is at 0 K, for perfectly ordered crystals, without zero-point energy, spin–orbit coupling, a Hubbard U or long-range dispersion forces. Here r²SCAN relaxes each crystal first and searches its magnetic orders. B3LYP then relaxes it again on a coarser k-mesh, and its energy is corrected to the usual mesh by the change that r²SCAN shows between the two. In HSE06, where we tested it, that leaves an error of about 2 meV per atom in an insulator, and up to 20 in a metal. Where both functionals give a crystal no moments and a gap of over 0.15 eV, and r²SCAN shows that the coarser mesh displaces its structure, that is corrected in the same way."}, "values": {"volume_Å3_per_atom": 15.73, "density_g_per_cm3": 3.31, "formation_energy_eV_per_atom": -2.548, "band_gap_eV": 5.6, "least_direct_gap_eV": 5.64, "magnetic_order": "none"}, "structure": {"cell": {"a": 12.764, "b": 9.116, "c": 9.196}, "sites": [["Al", "8d", 0.1179, 0.2503, 0.0326], ["Mo", "4c", 0, 0.5281, 0.25], ["Mo", "8d", 0.1446, 0.1079, 0.3864], ["O", "8d", 0.0238, 0.1845, 0.4368], ["O", "8d", 0.0696, 0.3605, 0.8721], ["O", "8d", 0.089, 0.4155, 0.1552], ["O", "8d", 0.1402, 0.0829, 0.9144], ["O", "8d", 0.163, 0.1443, 0.1997], ["O", "8d", 0.2452, 0.1855, 0.4926]], "relaxed_in": "B3LYP", "starting_structure": "a measured one from the Crystallography Open Database", "before_relaxation": {"space_group": "P2_1/c", "cell": {"a": 15.425, "b": 9.044, "c": 15.38, "beta": 109}, "sites": [["Al", "4e", 0.05, 0.046, 0.177], ["Al", "4e", 0.179, 0.029, 0.562], ["Al", "4e", 0.313, 0.526, 0.432], ["Al", "4e", 0.42, 0.521, 0.811], ["Mo", "4e", 0.018, 0.745, 0.0154], ["Mo", "4e", 0.1318, 0.122, 0.7738], ["Mo", "4e", 0.2194, 0.626, 0.8663], ["Mo", "4e", 0.2563, 0.111, 0.113], ["Mo", "4e", 0.3805, 0.618, 0.2335], ["Mo", "4e", 0.4888, 0.247, 0.4923], ["O", "4e", 0.0095, 0.608, 0.5897], ["O", "4e", 0.0155, 0.68, 0.4064], ["O", "4e", 0.046, 0.501, 0.2805], ["O", "4e", 0.0737, 0.128, 0.5022], ["O", "4e", 0.0958, 0.19, 0.2648], ["O", "4e", 0.1197, 0.646, 0.0667], ["O", "4e", 0.1236, 0.599, 0.7616], ["O", "4e", 0.1482, 0.069, 0.1282], ["O", "4e", 0.1676, 0.083, 0.6779], ["O", "4e", 0.2013, 0.528, 0.9563], ["O", "4e", 0.2314, 0.105, 0.8707], ["O", "4e", 0.2307, 0.683, 0.3892], ["O", "4e", 0.2506, 0.208, 0.5708], ["O", "4e", 0.2727, 0.515, 0.5369], ["O", "4e", 0.2946, 0.57, 0.1326], ["O", "4e", 0.3225, 0.557, 0.8495], ["O", "4e", 0.3445, 0.098, 0.2175], ["O", "4e", 0.3562, 0.563, 0.3312], ["O", "4e", 0.397, 0.697, 0.7363], ["O", "4e", 0.4036, 0.115, 0.986], ["O", "4e", 0.4073, 0.673, 0.5047], ["O", "4e", 0.4471, 0.139, 0.3917], ["O", "4e", 0.4817, 0.52, 0.2317], ["O", "4e", 0.498, 0.642, 0.9096]]}}, "measured": ["The calculation began from the structure of COD 1530062 (Harrison et al., Journal of Solid State Chemistry, 1988)."], "notes_on_the_results": {"notes": ["Relaxed Al₂Mo₃O₁₂: space group Pbcn, 68 atoms in the primitive cell, 15.73 Å³ per atom, 3.31 g/cm³", "The crystal began in space group P2_1/c with 136 atoms in the primitive cell, and ended within 0.03 Å of this higher symmetry.", "Neighbours: Al has 6 O at 1.88 to 1.93 Å [AlO₆ octahedron]. Mo1 and Mo2 have 4 O at 1.76 Å [MoO₄ tetrahedron]. O1, O2, O3, O4, O5 and O6 have 1 Mo at 1.76 Å and 1 Al at 1.88 to 1.93 Å (Mo–O–Al 147 to 171°). The shortest Al–Mo distance is 3.52 Å.", "Formation energy: −2.548 eV per atom, from fcc Al (space group Fm-3m), bcc Mo (space group Im-3m) and O₂ molecules.", "Magnetism: no moments.", "r²SCAN had relaxed the crystal to 14.96 Å³ per atom.", "Band gap (B3LYP): 5.60 eV, indirect, from Γ to a point near k = (0, 0.39, 0). At their nearest, the two edges' k-points lie 0.27 Å⁻¹ apart. The least direct gap is 5.64 eV, at Γ. On this structure r²SCAN's gap is 4.21 eV, and its least direct gap is 4.24 eV. Here k is in the reciprocal axes of the conventional cell."]}, "run_times": {"this_calculation": ["The learned potential PET-MAD, first guess at the structure, which DFT may not use (136 atoms): 55 s on 4 vCPUs (AMD EPYC).", "r²SCAN single point, 5 runs: from 15 s (136 atoms, 2 k-points) to 92 s (136 atoms, 9 k-points, spin-polarised) on 16 vCPUs, summing to 4.0 min.", "r²SCAN relaxation (136 atoms, 9 k-points, 6 steps): 59 s on 16 vCPUs (Intel Xeon).", "B3LYP relaxation (136 atoms, 2 k-points, 7 steps): 2.7 min on 32 vCPUs (AMD EPYC).", "r²SCAN single point with band energies, 3 runs (68 atoms, 8 k-points): from 28 s (bands at 10 k-points) to 80 s (bands at 50 k-points) on 16 vCPUs, summing to 2.4 min.", "B3LYP single point with band energies (68 atoms, 4 k-points, bands at 2 k-points): 34 s on 32 vCPUs (AMD EPYC).", "Together these used 3.8 vCPU-hours."]}}